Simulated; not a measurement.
{"material": "amorphous B₆₀N₃₀C₁₀ at 2.279 g/cm³", "nominal_atomic_percent": {"B": 60.0, "C": 10.0, "N": 30.0}, "how_its_cells_were_made": "Learned potentials (NEPs) cooled 6 melts of about 100 atoms (starting temperature 3800 to 4200 K) at 8.3 to 130 K/ps, at the stated density. Of several coolings of each, the amorphous one of lowest energy was annealed by the learned potential PET-MAD. The amorphous ones were 6 from NEP89. VASP, in r²SCAN+rVV10 without spin, then relaxed each glass's atoms at 0 K. Springs hindered gas molecules from forming while it was hot, and where there is Si they also hinder any O from bonding to C or H. The density is an input. So fast a quench leaves far more dangling bonds than a real film has, and the composition may really crystallise or unmix.", "cell": "Number 5 of 6. One cell's values scatter about the glass's.", "atoms_in_the_cell": {"B": 60, "C": 10, "N": 30}, "structure": {"method": "A learned potential's quench, last relaxed in r²SCAN+rVV10 by our DFT code.", "cubic_cell_side_angstrom": 9.533, "positions_angstrom": {"B": [[7.52, 0.02, 1.45], [0.68, 3.83, 1.28], [2.77, 4.99, 6.11], [8.43, 0.62, 4.05], [9.23, 8.28, 8.21], [7.81, 1.2, 7.63], [7.64, 4.84, 5.91], [5.66, 5.41, 1.67], [1.62, 4.77, 2.33], [3.93, 7.89, 4.75], [1.5, 4.15, 4.31], [8.35, 2.03, 0.42], [3.83, 8.9, 7.13], [3.04, 2.15, 0.73], [6.08, 3.94, 2.78], [0.95, 1.01, 2.85], [0.97, 2.32, 4.37], [7.43, 1.59, 2.88], [7.24, 6.46, 6.64], [2.76, 1.43, 7.5], [3.81, 5.0, 3.75], [8.11, 7.52, 0.6], [2.0, 6.58, 0.95], [6.29, 6.11, 8.79], [1.52, 2.59, 0.29], [2.9, 5.48, 8.64], [4.14, 3.54, 7.31], [5.87, 7.84, 1.07], [1.61, 7.6, 3.42], [1.7, 7.87, 6.07], [6.01, 8.56, 3.4], [5.29, 1.3, 7.36], [0.2, 5.77, 9.03], [5.75, 1.95, 1.66], [9.43, 3.53, 3.99], [0.34, 9.28, 1.26], [4.02, 6.39, 0.16], [6.55, 7.11, 5.03], [9.15, 2.13, 3.15], [4.98, 1.99, 4.01], [6.41, 8.53, 7.68], [2.32, 1.53, 3.82], [0.34, 1.26, 9.5], [6.63, 3.36, 6.88], [3.84, 7.75, 2.31], [9.15, 4.93, 4.91], [0.74, 2.39, 8.24], [3.52, 1.5, 2.65], [1.3, 5.56, 5.39], [9.12, 6.69, 4.95], [9.37, 6.11, 1.83], [8.73, 8.56, 2.45], [8.27, 8.94, 6.15], [0.54, 1.57, 5.85], [7.72, 4.65, 0.59], [1.61, 9.01, 8.23], [0.52, 5.07, 6.67], [5.21, 5.01, 5.77], [0.31, 2.07, 1.46], [7.96, 4.89, 7.6]], "C": [[0.79, 8.92, 2.69], [8.93, 0.6, 5.49], [6.14, 2.49, 3.27], [1.07, 7.14, 4.85], [4.26, 1.8, 1.36], [7.39, 9.33, 3.15], [3.71, 1.45, 4.2], [7.95, 7.5, 5.6], [7.19, 1.56, 1.26], [8.78, 2.0, 8.51]], "N": [[2.56, 4.5, 3.31], [5.45, 7.97, 4.62], [0.6, 9.31, 9.31], [3.28, 7.19, 1.07], [4.98, 4.99, 2.86], [7.82, 9.17, 7.59], [6.81, 4.55, 1.67], [4.04, 2.11, 7.42], [8.41, 7.11, 1.99], [5.24, 9.35, 7.37], [8.9, 7.11, 9.02], [6.44, 5.65, 5.35], [7.14, 4.95, 8.82], [5.38, 4.04, 6.79], [1.4, 1.9, 7.06], [5.49, 6.42, 0.5], [3.23, 8.12, 6.05], [1.25, 6.31, 2.19], [3.92, 5.16, 5.19], [2.88, 0.07, 8.01], [6.98, 8.48, 0.54], [9.17, 4.95, 0.84], [6.36, 7.03, 7.7], [6.6, 1.96, 7.23], [3.07, 4.56, 7.49], [5.18, 8.24, 2.23], [3.14, 7.75, 3.53], [0.95, 8.19, 7.31], [9.41, 4.91, 7.83], [1.68, 5.98, 9.21]]}}, "density": {"method": "It's an input.", "g_per_cm3": 2.28}, "pressure": {"method": "The static pressure at that density, in r²SCAN+rVV10 by our DFT code.", "known_error": "It was within 1.5 GPa of VASP's in 19 films. It depends on the quench, and isn't a prediction of a deposited film's stress.", "gpa": -2.1}, "thermal_conductivity": {"method": "Calculated by the harmonic theory of Allen and Feldman, in r²SCAN+rVV10 without spin, by our plane-wave PAW DFT code. That relaxed the cell's atoms again at its volume, to 0.003 eV/Å, and found its force constants by perturbation theory, at 500 eV and the k-point (¼, ¼, ¼). They were interpolated to 4×4×4 wavevectors, with the long-ranged forces of the Born charges. A mode's diffusivity sums its couplings to the others by the heat flux, and we gave that sum's delta function a Gaussian's standard deviation of 2.2 meV, which is four spacings of the lower half of the modes. The modes have Bose–Einstein statistics, and the structure is frozen at every temperature. Anharmonicity, the long free paths of sound waves, any electrons' heat and a film's interfaces are left out.", "known_error": "It failed its check, and can read far too low. For 17 films of silicon nitride, silicon and carbon at room temperature, it gave a median 0.7 of the measured value, and 0.4 to 1.0 for eight in ten. It told them apart no better than one constant does. Hydrogenated silicon came out at a third of the measured value, and a bulk diamond-like carbon at under a tenth. Three carbon films read 0.8 to 1.5 at room temperature, and 0.4 to 0.9 at 100 K.", "cautions": ["Some of these results are doubtful; see the notes after them."], "at_300_k_w_per_m_k": 1.5, "along_x_y_and_z_at_300_k_w_per_m_k": [1.92, 1.24, 1.34], "by_temperature_w_per_m_k": {"100 K": 0.423, "150 K": 0.734, "200 K": 1.03, "250 K": 1.29, "300 K": 1.5, "400 K": 1.81, "500 K": 2.02, "600 K": 2.15}, "notes_on_the_results": {"cautions": ["In this cell, halving or doubling the Gaussian changes the value at 100 K by 18%."]}}, "dielectric_response": {"method": "Perturbation theory in r²SCAN+rVV10 by our DFT code, on a shifted 2×2×2 mesh, with the ions' part from the harmonic modes at Γ. One soft mode can dominate that part in a cell.", "known_error": "These weren't checked against measurements, and defect levels in a quenched cell's gap can inflate them. In 16 cells the electronic constant was a median 7% above that of a method in VASP, and the static one 11%.", "electronic_dielectric_constant": 6.49, "static_dielectric_constant": 9.94, "mean_born_charges_e": {"B": 1.52, "C": -2.06, "N": -2.36}}, "run_times": ["r²SCAN+rVV10 relaxation, perturbation theory with a field and Allen–Feldman sums in our DFT code (100 atoms): 434 s on 16 vCPUs (AMD EPYC)."]}